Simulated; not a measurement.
{"formula": "RbGeIO6", "space_group": "P312", "property": "refractive index and optical absorption", "method": {"name": "r²SCAN by independent particles, moved to HSE06's gap, without excitons, local fields, phonons or spin–orbit coupling", "program": "dft", "known_error": "In our tests on 54 crystals with direct gaps over 1.2 eV, it missed the refractive index measured below the gap by 3% on average, while Abbe numbers were about a quarter too high, and absorption near the edge was often only half the measured."}, "notes": ["If p, d or f levels of I form a band edge, spin–orbit coupling mixes them, which can brighten a weak or forbidden transition, though not one that parity forbids.", "The remaining notes are on the crystal's structure and ground state.", "The gap in r²SCAN is typically 20 to 30% too narrow, by our tests."], "structure": {"cell": {"a": 5.035, "c": 6.434}, "sites": [["Rb", "1a", 0, 0, 0], ["Ge", "1d", "1/3", "2/3", 0.5], ["I", "1f", "2/3", "1/3", 0.5], ["O", "6l", 0.3835, 0.002, 0.6663]], "relaxed_in": "r²SCAN", "starting_structure": "a calculated one from the Materials Project"}, "values": {"refractive_index_at_long_wavelengths": 1.72, "electronic_permittivity": 2.95, "refractive_index_at_589_nm": 1.74, "refractive_index_at_589_nm_by_polarisation": {"across c": 1.76, "along c": 1.7}, "birefringence_at_long_wavelengths": 0.059, "birefringence_at_589_nm": 0.065, "abbe_number": 44, "onset_of_direct_absorption_at_1_per_μm_eV": 5.2, "onset_above_band_gap_eV": 0.58, "onset_of_direct_absorption_at_10_per_μm_eV": 5.47, "direct_absorption_at_589_nm_per_μm": 0, "efficiency_of_an_ideal_solar_cell_0.5_μm_thick_by_direct_absorption_percent": 0.0}, "ground_state": {"method": "r²SCAN", "program": "dft", "energy_above_hull_meV_per_atom": 19, "magnetic_order": "none"}, "notes_on_the_results": {"notes": ["Every transition is moved up by 1.16 eV, which makes the least direct gap 4.72 eV, as in HSE06. The band gap in HSE06 is 4.61 eV, and without phonons nothing is absorbed between the two.", "The transition across r²SCAN's least direct gap, at Γ, is forbidden or nearly so: its Kane energy 2|p|²/m is under 0.01 eV. The first transition at that point whose mean Kane energy is 1 eV or more lies 0.58 eV higher.", "Direct absorption that is under 1 per μm, but can still matter in a thick piece, begins at the least direct gap of 4.72 eV.", "The polarisations' onsets lie close together: their spread, from where one reaches 1 per μm to where all do, is 0.05 eV.", "Up to 12 eV, the mean ε₂, smoothed, has 5 peaks, of which the lowest in energy and the most prominent are 1.9 at 5.8 eV, 2.0 at 6.3 eV, 5.7 at 10.7 eV and 5.0 at 11.6 eV.", "The onsets share the error of HSE06's gap. In our tests on crystals other than halides to which it gave 4 to 6 eV, HSE06 missed 14 measured band gaps by 0.4 eV on average, nearly always too narrow, and 28 edges of absorption by as much, either way."]}, "run_times": {"this_property": ["HSE06 single point with band energies (9 atoms, 48 k-points, bands at 4 k-points): 13 s on 16 vCPUs (AMD EPYC).", "r²SCAN single point with independent-particle optics, 2 runs (9 atoms, 150 k-points): 9 s (1 k-point for the optics, 17 empty bands) and 14 min (30 empty bands) on 4 vCPUs (AMD EPYC).", "Together these used 59 vCPU-minutes."]}}